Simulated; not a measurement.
{"material": "amorphous Zr₀.₈B₀.₂O₁.₆₃N₀.₁₈ on monolayer MoS₂", "family": "amorphous insulators on monolayer channels", "design": {"channel": "MoS2", "host": "Zr", "guest": "B", "share": 0.2, "nitrogen": 0.1}, "what": "one periodic stack of amorphous Zr₀.₈B₀.₂O₁.₆₃N₀.₁₈ and monolayer MoS₂, with two interfaces", "formula": "Mo12Zr33B8H8N8O70S24", "method": "A stack is periodic, with one perfect trigonal prismatic sheet of 12 formula units between the two faces of a film of the insulator. The film was melted and quenched alone by the learned potential PET-MAD, with every mass set to 25 u, and four hydrogens on each face, which extra anions balance (two H₂O in an oxide). Restraints kept it within 21 Å, the anions apart, and each hydrogen on an anion near its face. That potential, with D3's dispersion, laid the sheet on the film and set the stack's height. Then r²SCAN+rVV10 relaxed its atoms for up to about eight steps at Γ, and r²SCAN at one other k-point lined up the sheet and the film's middle by the potentials at their atoms. The insulator's edges are medians over 6 cells of the glass alone, which PET-MAD quenched and r²SCAN relaxed. They are from PBE0 with 1/ε∞ of exact exchange, in one snapshot of PET-MAD's zero-point and 300 K vibrations. The sheet is cut from the 2H crystal, as r²SCAN+rVV10 relaxes that. Its edges are the free sheet's in HSE06, each moved as spin–orbit coupling moves r²SCAN's. The code is our DFT code, but for the crystal, the spin–orbit shifts and the glass's ε∞, which are VASP's.", "check_against_measurements": {"summary": "This method failed its check, against 20 barriers for holes by photoemission on MoS₂ and WS₂ of one or more layers. A change of insulator was 1.31 eV off (root mean square), where 0.5 was allowed and predicting no change gives 1.28. The values were 1.0 eV off, and the worst, one each of TiO₂ and ZnO, 2.5 eV. Three changes of channel on silica were 0.95 eV off, against 0.57. Six conduction edges by internal photoemission were from 0.4 eV too low to 1.4 eV too high. These figures are from before hydrogen was tethered to the anions in the melt. The channel's gap, which the barrier for electrons subtracts, is unchecked, as are the density, the permittivity and the bonds.", "properties": {}}, "caveats": ["The barriers rest on the dipoles of the film's faces, which the potential and the assumed amount of hydrogen set, and the standard errors leave that out. The potential feels no long-range field, and nothing keeps a film unpolarised. So a stack's barriers are for the film's middle, between faces whose own can differ by 2 eV. An insulator that is grown on a sheet may meet it quite differently, and its screening of the sheet's gap isn't included.", "A stack has a gap if r²SCAN gives it over 0.3 eV at its one k-point. The others are averaged in, and the mean is unsound if they are the majority.", "By our own rule, a cell is partly crystallised if its cations' strongest Bragg peak is over half a perfect crystal's. Glassy ones have 0.15 to 0.4 of it, and some lie between.", "The hybrid's gaps of these glasses can miss those of real films by about 2 eV either way. Silica's is 9.9 eV against a measured 8.9 (Afanas'ev and Stesmans, 2000).", "The quick quench leaves defects in some films, such as molecules of water, or silicon with under four anions."], "against_photoemission": "This very pair wasn't compared. In the check's ZrO₂ on monolayer MoS₂, the barrier for holes is 1.51 eV below one group's measured value. In the check's ZrO₂ on multilayer MoS₂, the barrier for holes is 0.23 eV above one group's measured value. Those two groups' measurements conflict by about 1.7 eV, once the calculated change with thickness is allowed for. Nitrogen moves the valence edge, and this design may miss by another amount.", "this_stack": {"electron_barrier_ev": 0.983, "hole_barrier_ev": 1.914, "r2scan_gap_at_one_k_point_ev": 2.12}, "mean_of_all_stacks": {"electron_barrier_ev": 1.737, "hole_barrier_ev": 1.161, "percent_with_a_gap": 100.0}, "partly_crystallised": false, "strongest_bragg_peak_of_the_cations": 0.19, "closest_pair_across_without_hydrogen": {"atoms": "S–O", "angstrom": 2.93}, "hydrogens_on_no_anion": 0, "oxygens_with_two_or_more_hydrogens": 1, "quench_ps": 14.4, "structure_from_learned_potential": {"lattice_angstrom": [[11.0, 0.0, 0.0], [-5.5, 9.526, 0.0], [0.0, 0.0, 26.401]], "sites_fractional": [["Mo", 0.148, 0.6526, 0.065], ["S", 0.8147, 0.3191, 0.0069], ["S", 0.8142, 0.32, 0.1244], ["Mo", 0.3147, 0.9858, 0.065], ["S", 0.981, 0.6511, 0.0057], ["S", 0.981, 0.6533, 0.1236], ["Mo", 0.1485, 0.1529, 0.0652], ["S", 0.8138, 0.8192, 0.0056], ["S", 0.8126, 0.8166, 0.1216], ["Mo", 0.3152, 0.486, 0.0652], ["S", 0.9818, 0.1545, 0.0072], ["S", 0.9812, 0.1518, 0.1244], ["Mo", 0.4802, 0.8177, 0.0657], ["S", 0.1479, 0.4852, 0.0066], ["S", 0.1492, 0.4871, 0.1243], ["Mo", 0.4816, 0.3191, 0.0651], ["S", 0.1492, 0.9872, 0.0056], ["S", 0.1477, 0.9853, 0.1235], ["Mo", 0.6458, 0.6501, 0.0642], ["S", 0.3152, 0.3195, 0.0062], ["S", 0.3153, 0.3196, 0.1241], ["Mo", 0.8139, 0.9858, 0.0649], ["S", 0.48, 0.6523, 0.0061], ["S", 0.4816, 0.6516, 0.1239], ["Mo", 0.6472, 0.1516, 0.0656], ["S", 0.3151, 0.8194, 0.0064], ["S", 0.314, 0.8196, 0.1242], ["Mo", 0.8141, 0.486, 0.0651], ["S", 0.4816, 0.1523, 0.0066], ["S", 0.4805, 0.1525, 0.1242], ["Mo", 0.9816, 0.8187, 0.064], ["S", 0.6477, 0.4843, 0.0058], ["S", 0.6477, 0.486, 0.1237], ["Mo", 0.9816, 0.3197, 0.0659], ["S", 0.6454, 0.9834, 0.0072], ["S", 0.6477, 0.9851, 0.1244], ["O", 0.1565, 0.2538, 0.3701], ["Zr", 0.8223, 0.8144, 0.699], ["B", 0.7922, 0.116, 0.3303], ["O", 0.4091, 0.7632, 0.5239], ["O", 0.174, 0.9459, 0.7399], ["O", 0.618, 0.3477, 0.4809], ["O", 0.764, 0.1218, 0.9138], ["O", 0.848, 0.4199, 0.6103], ["O", 0.898, 0.7071, 0.7445], ["O", 0.9252, 0.035, 0.9039], ["Zr", 0.9013, 0.7338, 0.5866], ["O", 0.84, 0.2581, 0.526], ["Zr", 0.7908, 0.8176, 0.4044], ["O", 0.2367, 0.8794, 0.3871], ["O", 0.9638, 0.9042, 0.637], ["Zr", 0.275, 0.1405, 0.7116], ["Zr", 0.4175, 0.0668, 0.6159], ["O", 0.5927, 0.7161, 0.4489], ["O", 0.3963, 0.3484, 0.8464], ["Zr", 0.3299, 0.1372, 0.8522], ["Zr", 0.6116, 0.7728, 0.5275], ["Zr", 0.9458, 0.6724, 0.471], ["O", 0.991, 0.8579, 0.4364], ["N", 0.3726, 0.3377, 0.4798], ["Zr", 0.2094, 0.331, 0.4421], ["O", 0.9501, 0.9366, 0.3509], ["O", 0.8135, 0.8019, 0.5283], ["Zr", 0.9733, 0.0259, 0.2789], ["O", 0.506, 0.1525, 0.8832], ["Zr", 0.4202, 0.1651, 0.4773], ["Zr", 0.0615, 0.8477, 0.8034], ["B", 0.8391, 0.518, 0.8312], ["N", 0.4544, 0.1984, 0.552], ["O", 0.5426, 0.0908, 0.4368], ["O", 0.4946, 0.1176, 0.3077], ["O", 0.8958, 0.2583, 0.3308], ["Zr", 0.46, 0.6319, 0.3649], ["Zr", 0.7848, 0.0383, 0.7653], ["N", 0.0709, 0.834, 0.5314], ["Zr", 0.745, 0.1162, 0.4503], ["O", 0.7955, 0.032, 0.2945], ["O", 0.7658, 0.6257, 0.4297], ["Zr", 0.491, 0.8127, 0.6605], ["Zr", 0.8764, 0.4181, 0.3669], ["O", 0.3579, 0.8607, 0.6121], ["Zr", 0.541, 0.5207, 0.6666], ["O", 0.9247, 0.1693, 0.6404], ["Zr", 0.3755, 0.3405, 0.5606], ["Zr", 0.0147, 0.9904, 0.5014], ["O", 0.3803, 0.1517, 0.3864], ["O", 0.1637, 0.111, 0.4462], ["O", 0.8186, 0.5586, 0.5325], ["O", 0.4382, 0.6199, 0.6505], ["O", 0.0681, 0.3274, 0.4916], ["O", 0.9287, 0.0686, 0.5538], ["O", 0.5267, 0.5608, 0.5355], ["B", 0.8517, 0.0932, 0.8859], ["B", 0.98, 0.1886, 0.6891], ["O", 0.9306, 0.8913, 0.227], ["O", 0.8526, 0.1268, 0.8348], ["Zr", 0.209, 0.759, 0.5457], ["B", 0.9858, 0.3513, 0.5236], ["O", 0.3751, 0.9515, 0.5114], ["Zr", 0.1381, 0.3674, 0.3158], ["N", 0.6472, 0.6066, 0.733], ["Zr", 0.69, 0.1932, 0.8586], ["O", 0.0448, 0.4697, 0.5552], ["O", 0.1137, 0.0183, 0.8453], ["B", 0.7625, 0.6027, 0.7585], ["Zr", 0.4582, 0.9984, 0.3716], ["Zr", 0.1468, 0.0074, 0.381], ["O", 0.9548, 0.6494, 0.8383], ["O", 0.9828, 0.6111, 0.401], ["N", 0.6255, 0.9838, 0.5121], ["O", 0.8451, 0.3177, 0.4294], ["O", 0.5579, 0.4029, 0.6095], ["O", 0.8858, 0.932, 0.7652], ["O", 0.6897, 0.0643, 0.3691], ["O", 0.2341, 0.336, 0.606], ["O", 0.2578, 0.1049, 0.6352], ["O", 0.1823, 0.1306, 0.543], ["O", 0.0843, 0.2311, 0.2612], ["Zr", 0.5734, 0.5098, 0.4636], ["Zr", 0.6774, 0.3476, 0.5612], ["O", 0.6436, 0.878, 0.5992], ["O", 0.4044, 0.359, 0.7137], ["O", 0.1762, 0.05, 0.3025], ["O", 0.4041, 0.826, 0.7228], ["O", 0.4046, 0.7894, 0.371], ["O", 0.1766, 0.6087, 0.8804], ["B", 0.9742, 0.5067, 0.5915], ["O", 0.7379, 0.6674, 0.6368], ["O", 0.0903, 0.5202, 0.3416], ["O", 0.1405, 0.6682, 0.476], ["N", 0.27, 0.8977, 0.8249], ["O", 0.6332, 0.1567, 0.6048], ["Zr", 0.1924, 0.6665, 0.4001], ["O", 0.7002, 0.3974, 0.3387], ["O", 0.3406, 0.5187, 0.3081], ["O", 0.4171, 0.3131, 0.273], ["Zr", 0.4982, 0.3195, 0.3397], ["O", 0.0951, 0.17, 0.6938], ["O", 0.0456, 0.6503, 0.6018], ["O", 0.6861, 0.9001, 0.7016], ["O", 0.6106, 0.0594, 0.7921], ["B", 0.4738, 0.9074, 0.5144], ["O", 0.4861, 0.4596, 0.3885], ["O", 0.4364, 0.0895, 0.6913], ["O", 0.8472, 0.0013, 0.447], ["O", 0.821, 0.399, 0.8561], ["N", 0.7284, 0.4972, 0.796], ["Zr", 0.0868, 0.1304, 0.6107], ["O", 0.2765, 0.5338, 0.4162], ["N", 0.4107, 0.1791, 0.7808], ["O", 0.6581, 0.7466, 0.3473], ["Zr", 0.408, 0.9801, 0.7632], ["Zr", 0.5066, 0.3986, 0.7844], ["Zr", 0.7624, 0.0839, 0.5818], ["O", 0.9128, 0.2084, 0.7282], ["H", 0.882, 0.8356, 0.1978], ["H", 0.5351, 0.12, 0.2752], ["H", 0.3892, 0.3732, 0.2564], ["H", 0.2577, 0.1244, 0.2853], ["H", 0.18, 0.5347, 0.8621], ["H", 0.2772, 0.8324, 0.8509], ["H", 0.0874, 0.6001, 0.8709], ["H", 0.9906, 0.0301, 0.8793]]}, "structure_after_r2scan": {"lattice_angstrom": [[11.0, 0.0, 0.0], [-5.5, 9.526, 0.0], [0.0, 0.0, 26.401]], "sites_fractional": [["Mo", 0.0977, 0.6489, 0.0662], ["S", 0.7647, 0.3156, 0.0073], ["S", 0.763, 0.3157, 0.1256], ["Mo", 0.2645, 0.982, 0.0663], ["S", 0.9313, 0.6486, 0.0067], ["S", 0.9309, 0.6493, 0.1251], ["Mo", 0.0978, 0.1488, 0.0668], ["S", 0.764, 0.8161, 0.0067], ["S", 0.7628, 0.8141, 0.1241], ["Mo", 0.2638, 0.4818, 0.0663], ["S", 0.9322, 0.1509, 0.0087], ["S", 0.9305, 0.1479, 0.1263], ["Mo", 0.4305, 0.8151, 0.0663], ["S", 0.0963, 0.4809, 0.0075], ["S", 0.0982, 0.483, 0.1258], ["Mo", 0.4309, 0.3154, 0.0662], ["S", 0.0985, 0.9832, 0.0069], ["S", 0.0983, 0.9817, 0.1251], ["Mo", 0.5965, 0.6478, 0.0656], ["S", 0.2635, 0.3148, 0.0071], ["S", 0.2649, 0.3158, 0.1257], ["Mo", 0.7641, 0.9828, 0.0662], ["S", 0.4294, 0.6483, 0.0068], ["S", 0.4309, 0.6483, 0.1252], ["Mo", 0.5973, 0.1486, 0.0662], ["S", 0.2644, 0.8156, 0.007], ["S", 0.2642, 0.8153, 0.1255], ["Mo", 0.7642, 0.4824, 0.0661], ["S", 0.4305, 0.1487, 0.0071], ["S", 0.4309, 0.1489, 0.1254], ["Mo", 0.9315, 0.8156, 0.0657], ["S", 0.5973, 0.4814, 0.0066], ["S", 0.5974, 0.4824, 0.1251], ["Mo", 0.9307, 0.3156, 0.0672], ["S", 0.5965, 0.9814, 0.0073], ["S", 0.5972, 0.9822, 0.1255], ["O", 0.1729, 0.2427, 0.3701], ["Zr", 0.8414, 0.8152, 0.698], ["B", 0.8095, 0.1143, 0.3315], ["O", 0.4247, 0.7636, 0.5226], ["O", 0.1848, 0.9535, 0.7385], ["O", 0.63, 0.3464, 0.4796], ["O", 0.7762, 0.124, 0.9154], ["O", 0.8608, 0.4167, 0.6073], ["O", 0.9151, 0.7066, 0.743], ["O", 0.9444, 0.0439, 0.9083], ["Zr", 0.9174, 0.734, 0.5855], ["O", 0.8518, 0.2572, 0.524], ["Zr", 0.8064, 0.8196, 0.4036], ["O", 0.2523, 0.8788, 0.3846], ["O", 0.9834, 0.9062, 0.6349], ["Zr", 0.2921, 0.147, 0.71], ["Zr", 0.4298, 0.0667, 0.6138], ["O", 0.6091, 0.7159, 0.449], ["O", 0.4134, 0.3488, 0.8467], ["Zr", 0.3441, 0.1378, 0.851], ["Zr", 0.626, 0.7719, 0.5273], ["Zr", 0.9616, 0.673, 0.4685], ["O", 0.0061, 0.8591, 0.4349], ["N", 0.3875, 0.3423, 0.4811], ["Zr", 0.2245, 0.327, 0.4418], ["O", 0.9652, 0.9359, 0.3498], ["O", 0.8306, 0.8047, 0.5278], ["Zr", 0.9848, 0.0202, 0.2776], ["O", 0.5189, 0.15, 0.882], ["Zr", 0.4273, 0.1612, 0.4762], ["Zr", 0.073, 0.8519, 0.802], ["B", 0.8538, 0.5194, 0.8307], ["N", 0.4681, 0.1976, 0.5501], ["O", 0.5556, 0.0899, 0.436], ["O", 0.516, 0.1186, 0.3075], ["O", 0.9151, 0.2552, 0.3334], ["Zr", 0.4763, 0.629, 0.3656], ["Zr", 0.7946, 0.0312, 0.7659], ["N", 0.0874, 0.8342, 0.5295], ["Zr", 0.7608, 0.1199, 0.4499], ["O", 0.8116, 0.032, 0.2946], ["O", 0.7813, 0.627, 0.428], ["Zr", 0.5063, 0.8145, 0.6592], ["Zr", 0.8926, 0.4202, 0.3647], ["O", 0.3693, 0.8593, 0.6105], ["Zr", 0.5583, 0.5238, 0.666], ["O", 0.9342, 0.1686, 0.6407], ["Zr", 0.3871, 0.3393, 0.5616], ["Zr", 0.0304, 0.99, 0.5008], ["O", 0.397, 0.1512, 0.3844], ["O", 0.1936, 0.1071, 0.4473], ["O", 0.8309, 0.5589, 0.5298], ["O", 0.4555, 0.6227, 0.6495], ["O", 0.077, 0.3216, 0.4889], ["O", 0.9423, 0.0712, 0.5528], ["O", 0.5446, 0.5624, 0.5363], ["B", 0.8626, 0.0912, 0.8886], ["B", 0.991, 0.1867, 0.6893], ["O", 0.9239, 0.8767, 0.2269], ["O", 0.8557, 0.1108, 0.8366], ["Zr", 0.2237, 0.7559, 0.544], ["B", 0.9976, 0.3492, 0.5211], ["O", 0.3884, 0.9503, 0.5094], ["Zr", 0.1556, 0.3626, 0.3167], ["N", 0.666, 0.6103, 0.7314], ["Zr", 0.7035, 0.1929, 0.8585], ["O", 0.0581, 0.4681, 0.5522], ["O", 0.1281, 0.0201, 0.8461], ["B", 0.7792, 0.6039, 0.7576], ["Zr", 0.474, 0.9968, 0.371], ["Zr", 0.1633, 0.008, 0.3792], ["O", 0.969, 0.6523, 0.8373], ["O", 0.9993, 0.6138, 0.3982], ["N", 0.6403, 0.9854, 0.5109], ["O", 0.8554, 0.3224, 0.4281], ["O", 0.5722, 0.4028, 0.6087], ["O", 0.9015, 0.9291, 0.7653], ["O", 0.7058, 0.062, 0.3696], ["O", 0.2378, 0.3395, 0.6014], ["O", 0.284, 0.128, 0.6323], ["O", 0.1945, 0.1288, 0.5426], ["O", 0.098, 0.2276, 0.262], ["Zr", 0.5917, 0.5094, 0.4643], ["Zr", 0.6892, 0.3471, 0.5594], ["O", 0.6587, 0.8805, 0.5983], ["O", 0.4185, 0.365, 0.7133], ["O", 0.1893, 0.0444, 0.3001], ["O", 0.4256, 0.8312, 0.7222], ["O", 0.4204, 0.7864, 0.3723], ["O", 0.1859, 0.6607, 0.8963], ["B", 0.9873, 0.5045, 0.5888], ["O", 0.7557, 0.6691, 0.6354], ["O", 0.1074, 0.5171, 0.3407], ["O", 0.1552, 0.6663, 0.474], ["N", 0.2841, 0.9036, 0.8216], ["O", 0.644, 0.1552, 0.6039], ["Zr", 0.2077, 0.6646, 0.3985], ["O", 0.7172, 0.3989, 0.3359], ["O", 0.358, 0.5138, 0.3093], ["O", 0.4234, 0.3042, 0.273], ["Zr", 0.5149, 0.3185, 0.3383], ["O", 0.1082, 0.1712, 0.6926], ["O", 0.059, 0.6473, 0.5999], ["O", 0.7046, 0.8989, 0.7006], ["O", 0.6249, 0.0633, 0.7909], ["B", 0.4894, 0.9084, 0.5127], ["O", 0.5041, 0.4574, 0.3889], ["O", 0.4454, 0.0873, 0.6894], ["O", 0.8659, 0.0058, 0.4457], ["O", 0.8354, 0.399, 0.8547], ["N", 0.7426, 0.5004, 0.796], ["Zr", 0.0985, 0.1332, 0.6098], ["O", 0.2879, 0.5265, 0.415], ["N", 0.427, 0.1844, 0.7788], ["O", 0.6726, 0.7451, 0.347], ["Zr", 0.425, 0.9855, 0.7616], ["Zr", 0.522, 0.4021, 0.7843], ["Zr", 0.7768, 0.0859, 0.5811], ["O", 0.9238, 0.2018, 0.7294], ["H", 0.8587, 0.8332, 0.1994], ["H", 0.5652, 0.1237, 0.2767], ["H", 0.4042, 0.3682, 0.2545], ["H", 0.2696, 0.1227, 0.2834], ["H", 0.188, 0.5746, 0.8925], ["H", 0.2919, 0.843, 0.8497], ["H", 0.0999, 0.6434, 0.879], ["H", 0.0055, 0.0334, 0.8834]]}, "definitions": "The barrier for holes is the channel's valence edge less the insulator's, and that for electrons is the insulator's conduction edge less the channel's. By our own rule, the glass's valence edge passes over one filled level for every 20 anions, which in oxides usually puts it 0.2 to 0.7 eV under the highest, and with nitrogen can put it further. Its conduction edge passes over up to as many empty levels that are spread over fewer than ten atoms.", "run_times": ["r²SCAN and HSE06 on the channel in our DFT code, 2 runs (3 to 12 atoms): 8 to 30 s each on 16 vCPUs (AMD EPYC, Intel Xeon).", "melt, quench and vibrations of the glass with PET-MAD, 6 runs (104 atoms): 1,571 to 3,755 s each on 4 vCPUs (AMD EPYC).", "r²SCAN relaxation of the glass in our DFT code, 6 runs (104 atoms): 183 to 572 s each on 16 vCPUs (AMD EPYC).", "levels of the glass in our DFT code, once with HSE06 and twice with dielectric-dependent PBE0, 6 runs (104 atoms): 199 to 357 s each on 16 vCPUs (AMD EPYC, Intel Xeon).", "melt and quench of the film with PET-MAD, 16 runs (127 atoms): 1,242 to 2,470 s each on 4 vCPUs (AMD EPYC, Intel Xeon).", "relaxation of the sheet on the film with PET-MAD and D3, 16 runs (163 atoms): 419 to 796 s each on 4 vCPUs (AMD EPYC).", "r²SCAN+rVV10 relaxation of the stack in our DFT code, 16 runs (163 atoms): 75 to 118 s each on 16 vCPUs (AMD EPYC, Intel Xeon)."]}